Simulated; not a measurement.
{"formula": "Sb(TeO3)Cl", "space_group": "Pnma", "property": "orbital make-up of the electronic states", "method": {"name": "r²SCAN+rVV10, with Löwdin's projections of the states", "program": "our DFT code", "known_error": "In our tests on 61 crystals, our DFT code and VASP agreed within 0.05 eV on a centre and 1 point on a share nine times in ten, but another choice of orbitals often changes a share by 10 to 60% of itself, and typically moves a centre by 0.1 eV, or by 0.3 for an early metal's d and 0.7 for a metal's p."}, "notes": ["Our DFT code projects the states on free atoms' orbitals, made orthogonal by Löwdin's method, and our own script averages over energy, so counts and shares are approximate.", "A shell's centre is the mean energy of the middle 80% of its filled states, over all its element's atoms, and its marks are the means around their 10% and 90% points. Its count includes its share of the bonds, so a formally empty shell has one too.", "What a shell has below the lowest energy that is counted, as in the 2s bands of N, O and F, is left out, so its count can be short.", "Energies are from the valence-band top, and states are counted down to −12 eV, or −17 for Sb 5s and Te 5s. A shell may have gaps between its marks, so its centre is a mean and needn't be a level. Weight in a distant band can pull a mark far out, and the centre too.", "The shares of the highest filled and the lowest empty state are means over any states that are degenerate with them. Those within 0.3 eV can differ, since a flatter band nearby can outweigh that state.", "The rest of the states lies in shells that aren't named, such as most elements' outer s, or in no orbital, as between the atoms.", "These states are calculated without spin–orbit coupling, which would split Sb 5p and Te 5p.", "The remaining notes are on the crystal's structure and ground state.", "The gap in r²SCAN+rVV10 is typically 20 to 30% too narrow, by our tests."], "structure": {"cell": {"a": 11.17, "b": 5.409, "c": 7.197}, "sites": [["Sb", "4c", 0.2487, 0.25, 0.0773], ["Te", "4c", 0.4297, 0.25, 0.6761], ["Cl", "4c", 0.0787, 0.25, 0.4003], ["O", "4c", 0.2798, 0.25, 0.8003], ["O", "8d", 0.1249, 0.5027, 0.0075]], "relaxed_in": "r²SCAN+rVV10", "starting_structure": "a calculated one from the Materials Project"}, "values": {"filled_shells": {"Sb 5s": {"electrons_per_atom": 1.6, "centre_eV": -5.6, "lower_mark_eV": -9.7, "upper_mark_eV": -0.4}, "Sb 5p": {"electrons_per_atom": 1.5, "centre_eV": -3.39, "lower_mark_eV": -5.6, "upper_mark_eV": -0.7}, "Te 5s": {"electrons_per_atom": 1.4, "centre_eV": -8.42, "lower_mark_eV": -11.0, "upper_mark_eV": -1.3}, "Te 5p": {"electrons_per_atom": 1.9, "centre_eV": -4.47, "lower_mark_eV": -6.5, "upper_mark_eV": -1.6}, "Cl 3p": {"electrons_per_atom": 5.6, "centre_eV": -1.1, "lower_mark_eV": -3.0, "upper_mark_eV": -0.4}, "O 2p": {"electrons_per_atom": 5.0, "centre_eV": -3.09, "lower_mark_eV": -6.9, "upper_mark_eV": -1.0}}, "shares_within_0.3_eV_of_the_valence_band_top_percent": {"Cl 3p": 46, "O 2p": 28, "Sb 5s": 14, "Sb 5p": 8, "Te 5s": 2, "Te 5p": 1, "the rest": 1}, "shares_within_0.3_eV_of_the_conduction_band_bottom_percent": {"Te 5p": 49, "Sb 5p": 21, "O 2p": 13, "Cl 3p": 1, "the rest": 16}, "shares_of_the_highest_filled_state_percent": {"O 2p": 38, "Cl 3p": 34, "Sb 5s": 13, "Sb 5p": 7, "Te 5s": 4, "Te 5p": 2, "the rest": 2}, "shares_of_the_lowest_empty_state_percent": {"Te 5p": 49, "Sb 5p": 20, "O 2p": 12, "Sb 5s": 1, "Te 5s": 1, "the rest": 18}}, "ground_state": {"method": "r²SCAN+rVV10", "program": "our DFT code", "energy_above_hull_meV_per_atom": 0, "magnetic_order": "none"}, "run_times": {"this_property": ["Our DFT code, r²SCAN+rVV10 single point with density of states (24 atoms, 60 k-points, 400-point k-mesh for the density of states): 51 s on 16 vCPUs (AMD EPYC)."]}}